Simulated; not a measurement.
{"formula": "Zr2VIr3", "space_group": "P6_3/mmc", "property": "relaxed structure and formation energy", "method": {"name": "r²SCAN", "program": "dft", "known_error": "On alloys and other crystals with few anions or none in our tests, it missed measured formation enthalpies by 0.05 eV per atom and volumes by 1.5% on average. Its competing phases and elements may have used any of our builds. Put on one zero, their energies agreed within 0.13 meV per atom in nine of ten, but about one magnetic run in fifty ended in another state."}, "notes": ["A learned potential took the relaxation's first steps, and DFT finished it. No distortion of lower symmetry was looked for, except any that an order of spins or orbitals brings, so the crystal may be unstable against one.", "The values with spin–orbit coupling rest on a further run, with no atom moved. All the others leave it out.", "The hull is built from a list of measured and predicted phases of these elements, in the same method. Most of those were relaxed by a learned potential and then loosely by DFT, which in a few left the potential's cell as it was.", "In our tests the cohesive energies of 22 transition metals missed by 0.4 eV per atom on average, and a compound carries its elements' errors in proportion.", "The states at the Fermi level are averaged over about 0.1 eV.", "The formation energy is relative to ω-Zr (lower in r²SCAN than its usual form), bcc V and fcc Ir.", "Our list of phases has no other structure of this formula, so none was compared."], "structure": {"cell": {"a": 5.359, "c": 7.981}, "sites": [["Zr", "4f", "1/3", "2/3", 0.0586], ["V", "2a", 0, 0, 0], ["Ir", "6h", 0.8312, 0.6624, 0.25]], "relaxed_in": "r²SCAN", "before_relaxation": {"source": "a guess, made by putting other elements into another crystal's structure, and relaxing or resizing it with learned potentials", "space_group": "P6_3/mmc", "cell": {"a": 5.358, "c": 7.97}, "sites": [["Zr", "4f", "1/3", "2/3", 0.0616], ["V", "2a", 0, 0, 0], ["Ir", "6h", 0.8304, 0.6608, 0.25]]}}, "values": {"formation_energy_eV_per_atom": -0.865, "energy_above_hull_meV_per_atom": 0, "cohesive_energy_eV_per_atom": 7.1, "band_gap_eV": 0.0, "states_at_fermi_level_per_eV_per_atom": 0.96, "unenhanced_sommerfeld_coefficient_mJ_per_K2_per_mol_of_atoms": 2.26, "density_g_per_cm3": 13.55, "volume_Å3_per_atom": 16.54, "magnetic_order": "none", "formation_energy_with_spin_orbit_eV_per_atom": -0.875, "band_gap_with_spin_orbit_eV": 0.0, "states_at_fermi_level_with_spin_orbit_per_eV_per_atom": 0.93, "dimensions_of_bonding": 3, "is_polar": false, "nearest_neighbours_Å": {"V–Ir": 2.54, "Zr–Ir": 2.9}, "neighbours": {"Zr": "9 Ir (3 at 2.90 and 6 at 3.08 Å), 4 Zr (1 at 3.05 and 3 at 3.23 Å) and 3 V at 3.13 Å", "V": "6 Ir at 2.54 Å and 6 Zr at 3.13 Å [icosahedron]", "Ir": "2 V at 2.54 Å, 4 Ir (2 at 2.65 and 2 at 2.71 Å) and 6 Zr (2 at 2.90 and 4 at 3.08 Å) [icosahedron]"}, "shortest_distances_of_other_pairs_Å": {"V–V": 3.99}, "lowest_mixture_of_other_formulas": [{"formula": "ZrIr", "space_group": "Cmcm", "share_of_atoms": 0.667, "formation_energy_eV_per_atom": -0.972, "structure_is_from": "the Materials Project"}, {"formula": "VIr", "space_group": "Cmmm", "share_of_atoms": 0.333, "formation_energy_eV_per_atom": -0.605, "structure_is_from": "the Materials Project"}], "energy_above_that_mixture_meV_per_atom": -15}, "notes_on_the_results": {"notes": ["The relaxed crystal is itself among the listed phases, one built by analogy with a form of Zr₂VRe₃.", "No lower state came from starting with parallel or opposed spins. The first, coarse run had moments, which died in the relaxation."]}, "run_times": {"relaxation_and_ground_state": ["The learned potential PET-OMat, first guess at the structure, which DFT may not use (12 atoms): 11 s on 4 vCPUs (AMD EPYC).", "r²SCAN single point, 14 runs (12 atoms): from 9 s (245 k-points, light settings) to 40 s (245 k-points, spin-polarised, light settings) on 4 vCPUs, summing to 4.8 min.", "r²SCAN single point, 4 runs (spin-polarised, light settings): from 28 s (24 atoms, 147 k-points) to 32 s (12 atoms, 245 k-points) on 16 vCPUs (AMD EPYC), summing to 2.0 min.", "r²SCAN relaxation, 2 runs (12 atoms, 245 k-points, spin-polarised, 5 steps): 18 to 22 s each on 16 vCPUs (AMD EPYC).", "r²SCAN single point with band energies (12 atoms, 320 k-points, bands at 109 k-points): 13 s on 16 vCPUs (AMD EPYC).", "r²SCAN single point with density of states (12 atoms, 144 k-points, 1,152-point k-mesh for the density of states): 15 s on 4 vCPUs (AMD EPYC).", "r²SCAN+SOC single point with density of states (12 atoms, 144 k-points, 1,152-point k-mesh for the density of states): 25 s on 16 vCPUs (AMD EPYC).", "Together these used 73 vCPU-minutes."]}}